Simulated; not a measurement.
{"formula": "EuPdZn", "space_group": "Pnma", "property": "Bader charges", "method": {"name": "r²SCAN, with Bader's analysis of the density", "program": "our DFT code", "known_error": "In our tests on over 100 crystals, our DFT code's and VASP's mean charges of an element differed by 0.01 e in the median, and by about 0.3 e at most, in perchlorates, where our DFT code's match a calculation with all the electrons."}, "notes": ["A Bader charge is not an oxidation state: in a salt it's usually smaller, and in an alloy it also counts how the atoms share the space.", "Our own script averages the atoms' charges, and gives any maximum of the density on a bond between two like atoms of a non-metal or metalloid to those atoms.", "Electrons between the atoms, as in an electride, count as an atom's unless the density has a maximum there.", "The remaining notes are on the crystal's structure and ground state.", "r²SCAN puts Eu's filled 4f levels too high, which narrows the gap of a compound of divalent Eu or closes it, and its volume can be 5% too small.", "r²SCAN can choose the wrong magnetic order in a metal."], "caution": "The crystal's structure or ground state is in some doubt; see the notes after the results.", "values": {"mean_charges_e": {"Eu": 1.26, "Pd": -1.15, "Zn": -0.11}, "mean_basin_volumes_Å3": {"Eu": 20.0, "Pd": 25.1, "Zn": 17.7}}, "structure": {"cell": {"a": 7.238, "b": 4.476, "c": 7.76}, "sites": [["Eu", "4c", 0.0123, 0.25, 0.1955], ["Pd", "4c", 0.296, 0.25, 0.9015], ["Zn", "4c", 0.1694, 0.25, 0.5787]], "relaxed_in": "r²SCAN", "starting_structure": "a calculated one from the Materials Project"}, "ground_state": {"method": "r²SCAN", "program": "our DFT code", "energy_above_hull_meV_per_atom": 0, "magnetic_order": "ferromagnetic"}, "notes_on_the_results": {"notes": ["The remaining notes are on the crystal's structure and ground state.", "Learned potentials relaxed some other structures of this formula and put them higher, and DFT didn't calculate them, so one may still be lower."]}, "run_times": {"this_property": ["Our DFT code, r²SCAN single point with Bader charges (12 atoms, 384 k-points, spin-polarised): 74 s on 16 vCPUs (AMD EPYC)."]}}